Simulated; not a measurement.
{"formula": "YRhSn", "space_group": "Pnma", "property": "electric field gradients and quadrupole couplings", "method": {"name": "r²SCAN", "program": "dft", "known_error": "In our tests on 74 crystals, 83 quadrupole couplings of various elements lay typically 10% from the measured ones, and within 25% four times in five, though small ones can be far off."}, "notes": ["The gradients are for atoms at rest. Vzz is the tensor's principal value of largest size.", "Spin–orbit coupling is left out, which can move the gradients at and beside Sn. In our tests it moved some heavy elements' by next to nothing, and Bi's in Bi₂Se₃ by over half."], "caution": "Some of these results are doubtful; see the notes after them.", "values": {"sites": {"Y": {"Vzz_1e21_V_per_m2": -4.18, "asymmetry": 0.73}, "Rh": {"Vzz_1e21_V_per_m2": 5.39, "asymmetry": 0.75, "Vzz_axis": "at 87° to its shortest bond (to Sn)"}, "Sn": {"Vzz_1e21_V_per_m2": 7.82, "asymmetry": 0.27}}}, "structure": {"cell": {"a": 7.241, "b": 4.625, "c": 7.69}, "sites": [["Y", "4c", 0.0122, 0.25, 0.2034], ["Rh", "4c", 0.3377, 0.25, 0.9336], ["Sn", "4c", 0.2085, 0.25, 0.6028]], "relaxed_in": "r²SCAN", "starting_structure": "a calculated one from the Open Quantum Materials Database"}, "ground_state": {"method": "r²SCAN", "program": "dft", "energy_above_hull_meV_per_atom": 23, "magnetic_order": "none"}, "notes_on_the_results": {"notes": ["By Löwdin's projections, Rh's d orbitals hold 8.46 electrons, and dxy + dx²−y² − (dxz + dyz)/2 − dz² is +0.04, with z along the axis of Vzz. These counts move charge from anions to cations, so they compare only between sites with like neighbours, and to about 0.03 electron. A positive imbalance makes Vzz more positive, but uneven p orbitals, which aren't counted, often outweigh it.", "At Y and Sn, a coarser mesh of k-points may change the gradient by up to a quarter, or by 0.04 × 10²¹ V/m² where it is small.", "The remaining notes are on the crystal's structure and ground state.", "Started from a learned potential's guess instead, DFT relaxes the crystal into another form, with space group Pnma and 21.16 Å³ per atom, which is 19 meV per atom lower.", "The crystal lies 23 meV per atom above another structure of this formula, one from the Materials Project in space group P-62m."]}, "run_times": {"this_property": ["r²SCAN single point with electric field gradients, 2 runs (12 atoms): 10 s (350 k-points) and 20 s (756 k-points) on 16 vCPUs (AMD EPYC).", "r²SCAN single point (12 atoms, 350 k-points): 11 s on 16 vCPUs (AMD EPYC).", "Together these used 11 vCPU-minutes."]}}